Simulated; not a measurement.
{"formula": "Sr2Zn2As3", "space_group": "C2/m", "property": "electronic permittivity and Born charges", "method": {"name": "HSE06 perturbation theory, with the ions held, on the structure from r²SCAN", "program": "dft", "known_error": "In our tests of HSE06 on 19 crystals without moments, the electronic permittivity was typically 2% from the measured one, and at worst 35% too low."}, "notes": ["The structure's stability wasn't tested in HSE06."], "caution": "Some of these results are doubtful; see the notes after them.", "structure": {"cell": {"a": 16.28, "b": 4.28, "c": 11.967, "beta": 126.31}, "sites": [["Sr", "4i", 0.1069, 0, 0.4505], ["Sr", "4i", 0.2337, 0, 0.8369], ["Zn", "4i", 0.0879, 0, 0.1493], ["Zn", "4i", 0.4618, 0, 0.187], ["As", "4i", 0.109, 0, 0.9563], ["As", "4i", 0.3498, 0, 0.7059], ["As", "4i", 0.4252, 0, 0.3751]], "relaxed_in": "r²SCAN", "starting_structure": "a measured one from the Crystallography Open Database"}, "values": {"electronic_permittivity": null, "refractive_index": null, "principal_refractive_indices": null, "birefringence": null, "reflectance_below_the_gap": null, "electronic_polarisability_Å3_per_formula_unit": null, "electronic_permittivity_tensor": null, "born_charges_e": null}, "ground_state": {"method": "r²SCAN", "program": "dft", "energy_above_hull_meV_per_atom": 0, "magnetic_order": "none"}, "notes_on_the_results": {"notes": ["The numbers that follow are only as calculated, and are too unsure to count as results. The response to a field didn't converge with the k-points of our usual mesh, and no finer one was run.", "Electronic permittivity ε∞, with the ions held: 9.43 along b, and from 9.13 to 10.23 in the plane of a and c, with a mean of 9.60. Well below the gap and above the vibrations, the mean gives a refractive index of 3.098, and the birefringence is 0.176.", "Born charges in e, as means over directions, with their range over an element's sites: Sr +2.44 to +2.49, Zn +1.80 to +1.87, As −3.15 to −2.31.", "Where the gap without exact exchange is narrow or closed, as it is here, HSE06's electronic permittivity can be far off.", "The remaining notes are on the crystal's structure and ground state.", "In r²SCAN, a gap as narrow as this crystal's is often half the real one, or less."]}, "run_times": {"this_property": ["HSE06 single point (14 atoms, 30 k-points): 30 s on 16 vCPUs (AMD EPYC).", "HSE06 DFPT permittivity and Born charges with their ground state (14 atoms, 30 k-points): 17 min on 32 vCPUs (AMD EPYC).", "Together these used 9.1 vCPU-hours."]}}